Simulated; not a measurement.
{"material": "amorphous Si₇₁P₁₉Sr₁₀ oxide", "family": "silicate glasses and oxynitrides", "design": {"base": "Si", "second": "P", "second_percent": 19, "third": "Sr", "third_percent": 10, "fourth": null, "fourth_percent": 0, "nitrogen": 0}, "nominal_atomic_percent": {"O": 66.61, "P": 6.34, "Si": 23.71, "Sr": 3.34}, "method": "One cell of this glass, which learned potentials quenched from the melt and DFT then relaxed. One cell's values scatter about the glass's. Springs kept the hot anions from pairing. So fast a quench leaves more disorder than a real glass has, and the composition may really crystallise or unmix. VASP then calculated the cells in r²SCAN+rVV10 at one k-point, without spin. A cell counts as relaxed if no force is over 0.15 eV/Å. A learned potential proposes how the ions follow a strain or a field, and directions in which it slides are pinned. That can leave one cell's modulus a fifth too high. The moduli are Voigt's averages, an upper bound. Neighbours are counted within 1.32 times the cation's usual distance to its three nearest anions, and their means are over the cations. The mean bond length averages each kind of bond's median. The formation energy is from the elements' crystals and molecules, whose runs had their own cutoff and k-meshes, with no correction. The electrons' responses are plain r²SCAN's. The spectrum is of independent electrons on a finer mesh, with the empty bands raised by HSE06's shift. Tauc's line is fitted where α is 30,000 to 200,000 per cm, and no gap is given where it ends well below the cells' lowest transitions. The index is at 633 nm, from ε∞ in a finite field, with that spectrum's dispersion.", "check_against_measurements": {"summary": "Against measurements on dense films and bulk glasses of oxides and oxynitrides, this method's mean error, and its root-mean-square error in a change, were: density 1% low and 5% (45 cases); Young's modulus 18% low and 21% (29 cases); index 1% high and 3% (34 cases); dielectric constant κ 3% low and 37% (76 cases); Tauc gap 13% low and 23% (31 cases, and 1 with no value). Over amorphous materials of all sorts, they were 1% high and 2% for 50 bond lengths, and 1% high and 13% for 53 coordination numbers. No formation energy or thermal conductivity was compared.", "properties": {"density": {"bar": "met", "least_change_taken_as_resolved": "12%"}, "Young's modulus": {"bar": "missed, with an error in a change of 21% (23% among films), against a bar of 11% and 64% for predicting no change", "least_change_taken_as_resolved": "26%"}, "refractive index": {"bar": "missed, with an error in a change of 4.1% among films, against a bar of 3.5% and 19% for predicting no change", "least_change_taken_as_resolved": "7%"}, "dielectric constant κ": {"bar": "missed, with an error in a change of 37% (45% among films), against a bar of 15% and 90% for predicting no change", "least_change_taken_as_resolved": "57%"}, "Tauc gap": {"bar": "missed, with an error in a change of 23%, against a bar of 9% and 39% for predicting no change", "least_change_taken_as_resolved": "26%"}, "mean bond length": {"bar": "missed, with an error in a change of 2.7% among films, against a bar of 2% and 22% for predicting no change", "least_change_taken_as_resolved": "4%"}, "mean coordination number": {"bar": "missed, with an error in a change of 13% (15% among films), against a bar of 10% and 69% for predicting no change", "least_change_taken_as_resolved": "17%"}}}, "atoms_in_the_cell": {"O": 65, "P": 6, "Si": 23, "Sr": 4}, "density_g_per_cm3": 2.538, "youngs_modulus_gpa": 50.231, "mean_coordination": 4.242, "mean_bond_length_angstrom": 1.769, "formation_energy_ev_per_atom": -2.89, "bulk_modulus_gpa": 28.906, "shear_modulus_gpa": 20.75, "failures": [], "structure_from_the_learned_potential": {"cubic_cell_side_angstrom": 11.384, "positions_angstrom": {"O": [[9.679, 9.206, 11.209], [7.01, 6.061, 9.063], [6.664, 7.789, 4.58], [10.781, 6.538, 1.716], [7.816, 7.07, 6.809], [1.352, 8.685, 6.598], [2.436, 0.342, 10.848], [5.494, 3.631, 6.408], [10.333, 4.522, 11.338], [8.048, 2.679, 7.132], [11.321, 6.694, 7.018], [3.978, 0.902, 6.437], [2.836, 5.676, 10.662], [2.403, 2.29, 1.364], [3.877, 4.435, 1.498], [5.182, 2.1, 2.043], [2.752, 11.273, 3.209], [3.297, 4.874, 6.258], [5.384, 5.206, 10.88], [4.231, 6.955, 1.094], [9.042, 0.588, 5.827], [7.321, 5.25, 4.955], [0.391, 6.659, 10.703], [1.489, 2.792, 10.17], [10.889, 3.132, 1.961], [8.258, 9.905, 4.378], [9.243, 5.111, 3.269], [0.954, 4.886, 5.322], [4.894, 9.375, 0.396], [10.58, 0.078, 9.469], [6.635, 3.52, 9.313], [6.589, 10.3, 9.276], [4.153, 9.984, 8.702], [10.729, 10.018, 5.316], [5.995, 1.346, 8.105], [9.868, 0.393, 3.37], [10.277, 2.029, 11.207], [2.943, 8.95, 2.119], [8.338, 1.616, 9.477], [2.059, 2.497, 5.609], [8.391, 2.881, 4.557], [10.852, 6.835, 4.389], [0.836, 10.318, 1.891], [5.319, 6.199, 6.216], [1.559, 9.249, 4.09], [2.517, 8.254, 10.958], [5.81, 10.425, 6.857], [8.8, 7.724, 2.99], [1.866, 7.137, 8.569], [10.735, 2.553, 8.66], [8.444, 8.207, 9.17], [3.998, 2.513, 11.02], [7.283, 8.385, 11.376], [11.275, 8.658, 8.672], [1.789, 1.394, 7.953], [6.53, 1.189, 5.496], [1.584, 11.261, 5.828], [8.476, 3.208, 1.101], [4.675, 5.066, 8.331], [6.841, 11.074, 0.676], [9.123, 6.761, 11.038], [9.786, 4.858, 5.802], [5.915, 8.235, 8.075], [6.632, 9.109, 2.413], [1.374, 3.928, 7.758]], "P": [[4.761, 4.84, 6.775], [0.703, 7.855, 7.755], [8.689, 8.243, 10.724], [2.024, 10.047, 2.779], [9.943, 3.214, 0.804], [5.58, 9.766, 8.309]], "Si": [[7.274, 2.296, 8.501], [7.313, 7.429, 8.302], [3.652, 8.415, 0.775], [2.435, 1.887, 11.121], [2.391, 1.111, 6.48], [9.954, 1.476, 9.663], [4.069, 5.533, 0.355], [5.927, 4.936, 9.413], [0.958, 2.625, 8.655], [7.615, 8.657, 3.596], [1.906, 6.907, 10.219], [5.547, 0.653, 6.682], [8.691, 4.478, 4.649], [4.021, 2.817, 1.309], [11.069, 5.833, 5.641], [10.528, 6.103, 0.181], [1.922, 4.0, 6.246], [6.486, 9.562, 0.866], [9.52, 10.922, 4.648], [0.929, 9.826, 5.473], [8.021, 1.826, 5.767], [6.799, 6.599, 5.628], [9.917, 6.575, 3.072]], "Sr": [[0.709, 1.411, 3.006], [7.449, 1.389, 2.282], [0.522, 10.136, 10.729], [4.97, 0.273, 10.485]]}}, "structure_relaxed_by_dft": {"cubic_cell_side_angstrom": 11.329, "positions_angstrom": {"O": [[9.639, 9.18, 11.147], [7.044, 5.992, 8.923], [6.549, 7.725, 4.484], [10.726, 6.495, 1.685], [7.776, 7.118, 6.702], [1.353, 8.635, 6.586], [2.415, 0.389, 10.831], [5.467, 3.589, 6.387], [10.238, 4.461, 11.267], [8.005, 2.65, 7.102], [11.252, 6.671, 7.002], [3.931, 0.899, 6.386], [2.899, 5.643, 10.622], [2.39, 2.346, 1.393], [3.959, 4.444, 1.531], [5.158, 2.043, 2.049], [2.767, 11.265, 3.219], [3.281, 4.84, 6.268], [5.458, 5.247, 10.846], [4.249, 6.96, 1.116], [9.007, 0.549, 5.821], [7.278, 5.21, 4.926], [0.423, 6.542, 10.632], [1.458, 2.845, 10.149], [10.806, 3.1, 1.949], [8.186, 9.814, 4.379], [9.205, 5.063, 3.24], [0.956, 4.914, 5.272], [4.878, 9.359, 0.334], [10.585, 0.061, 9.372], [6.623, 3.471, 9.311], [6.528, 10.249, 9.227], [4.092, 9.919, 8.681], [10.667, 9.911, 5.276], [5.941, 1.327, 8.062], [9.787, 0.356, 3.347], [10.21, 1.966, 11.164], [2.963, 8.97, 2.1], [8.285, 1.523, 9.425], [2.001, 2.503, 5.586], [8.364, 2.84, 4.535], [10.757, 6.836, 4.367], [0.843, 10.305, 1.928], [5.295, 6.155, 6.212], [1.611, 9.22, 4.093], [2.5, 8.207, 10.911], [5.735, 10.345, 6.825], [8.71, 7.667, 2.925], [1.893, 7.066, 8.513], [10.646, 2.558, 8.638], [8.414, 8.196, 9.094], [3.979, 2.56, 10.982], [7.263, 8.341, 11.294], [11.261, 8.591, 8.689], [1.789, 1.439, 7.948], [6.497, 1.153, 5.462], [1.52, 11.226, 5.833], [8.4, 3.146, 1.085], [4.673, 5.016, 8.321], [6.839, 11.053, 0.606], [9.103, 6.734, 10.932], [9.736, 4.828, 5.784], [5.859, 8.173, 8.072], [6.586, 9.121, 2.362], [1.307, 3.958, 7.721]], "P": [[4.744, 4.797, 6.766], [0.717, 7.802, 7.743], [8.667, 8.213, 10.642], [2.048, 10.038, 2.792], [9.863, 3.16, 0.793], [5.513, 9.703, 8.281]], "Si": [[7.236, 2.252, 8.47], [7.294, 7.407, 8.218], [3.65, 8.403, 0.761], [2.411, 1.94, 11.094], [2.347, 1.127, 6.463], [9.903, 1.428, 9.609], [4.13, 5.534, 0.375], [5.952, 4.91, 9.373], [0.922, 2.657, 8.636], [7.535, 8.604, 3.543], [1.932, 6.841, 10.164], [5.494, 0.632, 6.638], [8.648, 4.44, 4.622], [4.022, 2.823, 1.336], [10.999, 5.831, 5.614], [10.48, 6.038, 0.152], [1.887, 4.012, 6.219], [6.47, 9.543, 0.803], [9.456, 10.823, 4.631], [0.924, 9.768, 5.462], [7.987, 1.789, 5.743], [6.74, 6.57, 5.564], [9.85, 6.541, 3.036]], "Sr": [[0.68, 1.409, 3.014], [7.419, 1.326, 2.298], [0.537, 10.1, 10.712], [4.95, 0.325, 10.44]]}}, "run_times": ["melt and quench on the learned potential PET-MAD-S 1.6 (with VASP's single points, to correct its pressure), 6 runs (96 to 99 atoms): 5,105 to 5,728 s each on 4 vCPUs (AMD EPYC).", "r²SCAN+rVV10 relaxation in VASP, 6 runs (96 to 99 atoms): 300 to 1,706 s each on 16 vCPUs (AMD EPYC, Intel Xeon).", "r²SCAN response to a field in VASP, 4 runs (96 to 99 atoms): 1,014 to 1,768 s each on 16 vCPUs (AMD EPYC, Intel Xeon).", "r²SCAN response to a field in VASP (again, by damped steps, as the Born charges had missed their sum rule), 2 runs (96 to 99 atoms): 2,434 to 2,601 s each on 16 vCPUs (AMD EPYC).", "r²SCAN+rVV10 force constants in VASP, 4 runs (96 to 99 atoms): 698 to 937 s each on 16 vCPUs (AMD EPYC, Intel Xeon).", "r²SCAN+rVV10 elastic constants in VASP, 6 runs (96 to 99 atoms): 814 to 1,401 s each on 16 vCPUs (AMD EPYC, Intel Xeon).", "HSE06 levels in VASP, 4 runs (96 to 99 atoms): 131 to 195 s each on 16 vCPUs (AMD EPYC, Intel Xeon).", "r²SCAN optical spectrum in VASP, 4 runs (96 to 99 atoms): 358 to 763 s each on 16 vCPUs (AMD EPYC, Intel Xeon)."]}